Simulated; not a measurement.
{"formula": "Am9O16", "space_group": "P-1", "property": "magnetic ground state among collinear orders", "method": {"name": "r²SCAN", "program": "dft", "known_error": "On compounds of Ce, Yb and the actinides in our tests, it told rightly whether a magnet has a net moment or is an antiferromagnet in 29 of 41, and gave moments to 30 of 43 that have no magnetic order."}, "notes": ["The moments are spins alone, and a site's is that within a sphere whose radius is about 0.4 of its atom's shortest bond.", "A label such as Am1 counts that element's sites, in the structure's order.", "The values with spin–orbit coupling rest on a further run, with no atom moved and the spins started along c. All the others leave it out.", "The polarisation is averaged over about 0.1 eV.", "Nearly all the compounds of Am from which the hull is built are copies of like elements' compounds, so a missing competing phase is likelier than usual.", "A partly filled 5f shell has several states in r²SCAN, and a calculation can end in one that is up to 0.1 eV per atom above the lowest, with another gap and another ranking of the magnetic orders. In our tests against measurement, r²SCAN bound trivalent americium too weakly, by about 0.8 eV for each Am atom, and tetravalent by 0.4. So it can make americium divalent where it really isn't.", "The moments on americium are the spins alone, without the orbital moment, which opposes the spin and is usually as large or larger. The real moments on americium, and their order, may be quite different, or they may vanish.", "r²SCAN can give a metal moments that are too large, or that the real one lacks, and can choose the wrong order."], "caution": "Some of these results are doubtful; see the notes after them.", "values": {"magnetic_order": "ferromagnetic", "kind_of_order_is_decided_in_this_method": true, "net_moment_μB_per_formula_unit": 49.0, "magnetisation_T": 1.58, "site_moments_μB": {"Am1": 4.75, "Am2": 4.93, "Am3": 4.91, "Am4": 5.24, "Am5": 5.08, "O1": -0.09, "O2": -0.11, "O3": -0.1, "O4": -0.11, "O5": -0.11, "O6": -0.14, "O7": -0.13, "O8": -0.12}, "spin_polarisation_at_fermi_level_percent": 100, "whole_band_gap_of_the_insulating_spin_eV": 4.25, "with_spin_orbit": {"sizes_of_spin_moments_μB": {"Am": {"from": 4.55, "to": 5.03}}, "net_spin_moment_μB_per_formula_unit": 47.55}, "without_it_on_the_same_k_points": {"sizes_of_spin_moments_μB": {"Am": {"from": 4.75, "to": 5.24}}, "net_spin_moment_μB_per_formula_unit": 49.0}, "list_of_orders": [{"order": "parallel spins", "energy_meV_per_magnetic_atom": 0}, {"order": "spins opposed in none of the Am2–Am5 pairs at 3.66 Å, none of the Am3–Am5 pairs at 3.68 Å, all of the Am1–Am2 pairs at 3.70 Å, none of the Am2–Am3 pairs at 3.70 Å, none of the Am2–Am5 pairs at 3.73 Å and none of the Am2–Am3 pairs at 4.14 Å", "energy_meV_per_magnetic_atom": 23}, {"order": "spins opposed in none of the Am2–Am5 pairs at 3.66 Å, all of the Am3–Am5 pairs at 3.68 Å, none of the Am1–Am2 pairs at 3.70 Å, none of the Am2–Am3 pairs at 3.70 Å, none of the Am2–Am5 pairs at 3.73 Å and none of the Am2–Am3 pairs at 4.14 Å", "energy_meV_per_magnetic_atom": 29}, {"order": "spins opposed in all of the Am2–Am5 pairs at 3.66 Å, none of the Am3–Am5 pairs at 3.68 Å, all of the Am1–Am2 pairs at 3.70 Å, all of the Am2–Am3 pairs at 3.70 Å, none of the Am2–Am5 pairs at 3.73 Å and none of the Am2–Am3 pairs at 4.14 Å", "energy_meV_per_magnetic_atom": 41}]}, "structure": {"cell": {"a": 6.663, "b": 6.662, "c": 8.606, "alpha": 75.25, "beta": 82.18, "gamma": 80.3}, "sites": [["Am", "1a", 0, 0, 0], ["Am", "2i", 0.1094, 0.5264, 0.7707], ["Am", "2i", 0.2277, 0.1235, 0.5323], ["Am", "2i", 0.3378, 0.6783, 0.3326], ["Am", "2i", 0.415, 0.2375, 0.1004], ["O", "2i", 0.021, 0.2024, 0.7403], ["O", "2i", 0.0666, 0.2906, 0.0415], ["O", "2i", 0.1331, 0.8104, 0.5507], ["O", "2i", 0.2098, 0.3917, 0.2925], ["O", "2i", 0.3255, 0.9064, 0.0574], ["O", "2i", 0.3361, 0.4067, 0.5724], ["O", "2i", 0.4158, 0.4902, 0.8599], ["O", "2i", 0.4622, 1.003, 0.3387]], "relaxed_in": "r²SCAN", "starting_structure": "a guess, made by putting other elements into another crystal's structure, with its cell estimated from like compounds, by learned potentials and a fit to DFT's volumes"}, "ground_state": {"method": "r²SCAN", "program": "dft", "energy_above_hull_meV_per_atom": 0}, "notes_on_the_results": {"notes": ["By their coarse meshes of k-points, the list's energies can be several meV off.", "This is the lowest state found from 46 collinear starts. The list's distances and energies, per Am, are from rougher runs with fewer k-points, on the structure relaxed from parallel spins. With the two compared states relaxed and with the full k-points, the best other state lies 19.6 meV per Am higher. The list leaves out further states, from +30 up.", "It is a half-metal, with its gap in the minority spin. r²SCAN puts the filled 5f levels of americium too high and the empty ones too low, which can close a gap, and then makes its magnetic order and spin polarisation unreliable. Such salts are usually insulators, so the real crystal may well have a gap.", "Spin–orbit coupling takes the ground state's density of states at the Fermi level from 0.48 to 0.57 per eV per atom."]}}